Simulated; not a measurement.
{"subject": "Diffusion of one Co adatom on one layer of pseudomorphic Ru on Rh(111)", "series": ["Adatoms on one layer of pseudomorphic Ru on Rh(111), in which the adatom changes", "Co adatoms on Rh(111), with a pseudomorphic cap beneath them, in which the cap changes"], "substrate": "The cell has Rh₄₈Ru₁₆ and one adatom, in 10.69 × 10.69 Å at 60°, and is 22.1 Å high. It was cut from the fcc crystal (a = 3.780 Å in PBEsol), with close-packed rows along x, and its lowest 32 atoms are held. The added element's arrangement is a chosen model, begun on the sites that continue the metal's own stacking, and wasn't compared with others, such as mixed, clustered or misfitted ones. The clean slab was relaxed in each semilocal method, also from one random shake, which found nothing lower by over 0.02 eV. No other reconstruction was tried, whatever the real face does.", "method": {"PBEsol": "Plane-wave PAW in the DFT code, with a cutoff of 420 eV (the middle of a smooth one), 3 × 3 k-points centred on Γ, Gaussian smearing of 0.15 eV extrapolated to zero, and a dipole correction. Spin is collinear, with a free moment. Each site and saddle is converged to 0.03 eV/Å on DFT's own forces, and each saddle's DFT curvature along its path is negative or nearly zero, unless a doubt says otherwise. Forces had an SCF tolerance of 1e-6 eV an atom, which is looser than the default. Each energy had the default, and the program's search for lower electronic states. In a magnetic slab that search keeps the order of the slab's moments.", "r²SCAN+rVV10": "Converged in the same way at its own lattice constant (+0.2%), with a cutoff of 510 eV. Its points began at PBEsol's, and it had no search of its own for other sites or paths.", "RPBE": "Converged in the same way at its own lattice constant (+1.9%), with a cutoff of 420 eV. Its points began at PBEsol's, and it had no search of its own for other sites or paths.", "search": "The learned potential PET-OMat-S v1.0.0, corrected to this case's 11 PBEsol points, proposed the structures. From 6 unlike places it found 2 sites and traced 2 paths between sites, and 4 exchanges with one surface atom, of which DFT followed the lowest if it came within about 0.6 eV of the hops. Every energy here is DFT's, but which sites a saddle joins, and the stability of each point in other directions, rest on that corrected potential. An exchange that DFT didn't follow can still end far below the adatom's lowest site.", "left_out": "The energies have no zero-point or thermal part, and no spin–orbit coupling. The cell is neutral, and the surface has no defects but those named."}, "known_errors": ["No measurement on a strained, capped, alloyed or partly covered metal was compared. Against 87 measured barriers on flat faces, mostly of metals, r²SCAN+rVV10's median error is 26% (0.08 eV), more often too high than too low, which misses our mark of 20%. Between cases that share an adatom or a substrate and differ by over 0.1 eV, it has the right order in 169 of 186 pairs, with a mean error of 47% of the mean difference. The measurements have errors too, and those of different laboratories sometimes differ severalfold. On the 67 that all three have, the median errors are 25% in r²SCAN+rVV10, 26% in PBEsol and 19% in RPBE.", "Against 26 measured adsorption energies of metal atoms, nearly all on metals, r²SCAN+rVV10's median error is 26% (0.53 eV; always guessing the measured median gives 15%), and it binds too strongly in 21. That misses our mark of 10%.", "A harder search from other starts, begun on another potential, was made for 24 random cases of this sort. It changed none of 31 barriers by over 0.03 eV, and 2 more had a value in only one of the searches. Rearranged structures are only met by chance, and it met one over 0.1 eV below the usual search's lowest in 1 of those cases. In one its lowest site was 1.6 eV (20%) higher.", "In 15 random cases on flat metals, two more layers with a finer k-mesh and more vacuum changed barriers by a mean of 0.01 eV (2% of their mean size) and at most 0.03 eV, and adsorption energies by a mean of 0.04 eV (1% or less of their mean size) and at most 0.14 eV. In 1 case the larger cell gave no barrier. In one more the two cells' lowest sites were unlike structures, 2.8 eV apart.", "In 11 random cases on flat metals, a wider cell changed barriers by a mean of 0.01 eV (3% of their mean size) and at most 0.07 eV, and adsorption energies by a mean of 0.04 eV (1% of their mean size) and at most 0.11 eV. In one more the two cells' lowest sites were unlike structures, 1.1 eV apart."], "meanings": "An adsorption energy is from the clean slab and the free atom, and is negative where the atom binds. A barrier for hopping is the highest saddle on the lowest route that was found from the adatom's lowest site to a copy of it, less that site's energy. A structure counts as rearranged, and not as a site, if an atom of the slab has left its place, or if the adatom lies over 2 Å below where it would touch the slab from above (by covalent radii).", "doubts": ["Some of these results are doubtful; see the notes after them."], "energies_eV": {"barrier for hopping, in the easiest direction": {"PBEsol": 0.295, "r²SCAN+rVV10": 0.212, "RPBE": 0.231}, "adsorption energy": {"PBEsol": -4.991, "r²SCAN+rVV10": -4.218, "RPBE": -3.744}}, "agreement_between_methods": ["The barrier for hopping spans 0.083 eV among these 3 methods, or 34% of their mean size.", "The adsorption energy spans 1.247 eV among these 3 methods, or 29% of their mean size.", "They agree on the sign of each energy that more than one of them gives."], "rates_per_second": {"about": "At 25, 100, 250 and 400 °C, for crossing one copy of that saddle from the site that its barrier counts from, by transition-state theory with no tunnelling or recrossing. Every method takes PBEsol's prefactors, which treat the adatom alone, on a held slab, as a quantum harmonic oscillator. The prefactors haven't been checked against measurements, and an error of 0.1 eV in a barrier changes a rate 49-fold at 25 °C and 5.6-fold at 400 °C.", "hopping, in the easiest direction": {"prefactor": "3.1e12, 3.1e12, 3.1e12, 3.1e12 (from vibrations of 3.9, 3.9 and 6.6 THz at the site, and 4.7 and 6.9 THz across the saddle)", "PBEsol": "3.2e7, 3.2e8, 4.5e9, 1.9e10", "r²SCAN+rVV10": "8.1e8, 4.3e9, 2.8e10, 8.0e10", "RPBE": "3.9e8, 2.4e9, 1.9e10, 5.8e10", "fastest_over_slowest": "25, 13, 6.3, 4.2"}}, "routes_in_PBEsol": {"barrier for hopping, in the easiest direction": "Routes of this height span the whole plane. On the corrected potential one of them has 2 moves, of 1.5 and 1.5 Å, and advances by (-1.3, 2.3) Å."}, "sites_and_saddles_in_PBEsol": {"lowest site": {"place": "an hcp hollow (above an atom of the second layer)", "nearest_neighbours_A": "3 Ru at 2.31", "height_over_the_clean_slab's_outermost_atom_A": 1.63, "most_displaced_atom_of_the_slab": "Ru, by 0.14 Å", "adatom's_Bader_charge_e": 0.14, "adatom's_Hirshfeld_moment_muB": 1.64, "cell's_moment_muB": 2.12, "change_in_the_work_function_eV": -0.37, "atoms_around_the_adatom_A": "Co 0.00 0.00 0.00; Ru 1.45 0.84 -1.59; Ru 0.00 -1.68 -1.59; Ru -1.45 0.84 -1.59; Ru 2.68 -1.55 -1.62; Ru 0.00 3.09 -1.62; Ru -2.68 -1.55 -1.62; Rh 0.00 0.00 -3.70"}, "saddle of the hop": {"energy_over_the_lowest_site_eV": 0.295, "place": "a bridge", "nearest_neighbours_A": "2 Ru at 2.26", "height_over_the_clean_slab's_outermost_atom_A": 1.72, "most_displaced_atom_of_the_slab": "Ru, by 0.15 Å", "adatom's_Bader_charge_e": 0.16, "adatom's_Hirshfeld_moment_muB": 1.83, "cell's_moment_muB": 2.3, "change_in_the_work_function_eV": -0.43, "adatom's_rough_share_of_the_motion_along_the_path": 0.94, "atoms_around_the_adatom_A": "Co 0.00 0.00 0.00; Ru -1.48 -0.15 -1.69; Ru 1.48 -0.15 -1.69; Ru 0.00 2.15 -1.65; Ru 0.00 -2.48 -1.67; Ru -2.69 2.17 -1.71; Ru 2.69 2.17 -1.71; Rh 0.00 -0.93 -3.79; Ru -2.69 -2.49 -1.72; Ru 2.69 -2.49 -1.72"}, "other site 1": {"energy_over_the_lowest_site_eV": 0.169, "place": "an fcc hollow (above no atom of the second layer)", "nearest_neighbours_A": "3 Ru at 2.31", "height_over_the_clean_slab's_outermost_atom_A": 1.66, "most_displaced_atom_of_the_slab": "Ru, by 0.14 Å", "adatom's_Bader_charge_e": 0.14, "adatom's_Hirshfeld_moment_muB": 1.68, "cell's_moment_muB": 2.0, "change_in_the_work_function_eV": -0.37, "atoms_around_the_adatom_A": "Co 0.00 0.00 0.00; Ru 0.00 1.67 -1.60; Ru -1.44 -0.83 -1.60; Ru 1.45 -0.83 -1.60; Ru -2.68 1.55 -1.65; Ru 2.68 1.55 -1.65; Ru 0.00 -3.10 -1.65; Rh -1.33 0.77 -3.74; Rh 0.00 -1.53 -3.74; Rh 1.33 0.77 -3.74"}}, "clean_surface": {"work_function_eV": {"PBEsol": 5.34, "r²SCAN+rVV10": 5.33, "RPBE": 5.01}, "top_layer's_d_band_centre_from_the_Fermi_level_eV": {"PBEsol": {"Ru": -1.47}}, "largest_Hirshfeld_moment_of_an_atom_muB": {"PBEsol": 0.0, "r²SCAN+rVV10": 0.3, "RPBE": 0.0}}, "free_atom": {"moment_muB": {"PBEsol": 3.0, "r²SCAN+rVV10": 3.0, "RPBE": 3.0}}, "notes_on_the_results": {"doubts": ["For the lowest site, saddle of the hop and other site 1, the program warned in r²SCAN+rVV10 that it couldn't confirm the electronic state as the lowest.", "The clean slab is magnetic in r²SCAN+rVV10 (up to 0.30 μB on an atom), but not in PBEsol and RPBE. That magnetism may be an error of the functional, which its values then carry."]}, "run_times": ["r²SCAN+rVV10 relaxation of a bulk metal in the DFT code (1 atoms): 9 s on 8 vCPUs (AMD EPYC).", "r²SCAN+rVV10 relaxation of a clean slab (64 atoms): 1,303 s on 16 vCPUs (AMD EPYC).", "PBEsol relaxation of a bulk metal in the DFT code (1 atoms): 8 s on 8 vCPUs (AMD EPYC).", "PBEsol relaxation of a clean slab, 2 runs (64 atoms): 93 to 196 s each on 16 vCPUs (AMD EPYC).", "search for sites and paths on the learned potential PET-OMat-S v1.0.0 (65 atoms): 114 s on 8 vCPUs (Intel Xeon).", "PBEsol single points that steer the search in the DFT code, 2 runs (65 atoms): 357 to 389 s each on 16 vCPUs (Intel Xeon).", "search for sites and paths on the learned potential PET-OMat-S v1.0.0, corrected to the DFT points so far, 2 runs (65 atoms): 89 to 109 s each on 8 vCPUs (AMD EPYC).", "PBEsol points that settle a minimum, and its search for lower states, in the DFT code, 2 runs (65 atoms): 269 to 279 s each on 16 vCPUs (AMD EPYC, Intel Xeon).", "PBEsol points that settle a saddle, and its search for lower states, in the DFT code (65 atoms): 383 s on 16 vCPUs (AMD EPYC).", "PBEsol single point of a clean slab, with the search for lower states, in the DFT code (64 atoms): 191 s on 16 vCPUs (AMD EPYC).", "PBEsol states of a free atom in the DFT code (1 atoms): 26 s on 8 vCPUs (AMD EPYC).", "PBEsol single points for the adatom's vibrations in the DFT code, 2 runs (65 atoms): 421 to 428 s each on 16 vCPUs (Intel Xeon).", "r²SCAN+rVV10 single point of a clean slab, with the search for lower states, in the DFT code (64 atoms): 631 s on 16 vCPUs (Intel Xeon).", "r²SCAN+rVV10 states of a free atom in the DFT code (1 atoms): 152 s on 8 vCPUs (AMD EPYC).", "r²SCAN+rVV10 points that settle a minimum, and its search for lower states, in the DFT code, 2 runs (65 atoms): 2,077 to 6,460 s each on 16 vCPUs (AMD EPYC, Intel Xeon).", "r²SCAN+rVV10 points that settle a saddle, and its search for lower states, in the DFT code (65 atoms): 2,344 s on 16 vCPUs (AMD EPYC).", "RPBE relaxation of a bulk metal in the DFT code (1 atoms): 8 s on 8 vCPUs (AMD EPYC).", "RPBE relaxation of a clean slab, 2 runs (64 atoms): 73 to 371 s each on 16 vCPUs (AMD EPYC).", "RPBE single point of a clean slab, with the search for lower states, in the DFT code (64 atoms): 438 s on 16 vCPUs (AMD EPYC).", "RPBE states of a free atom in the DFT code (1 atoms): 30 s on 8 vCPUs (AMD EPYC).", "RPBE points that settle a minimum, and its search for lower states, in the DFT code, 2 runs (65 atoms): 436 to 877 s each on 16 vCPUs (Intel Xeon).", "RPBE points that settle a saddle, and its search for lower states, in the DFT code (65 atoms): 692 s on 16 vCPUs (Intel Xeon)."]}